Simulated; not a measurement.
{"formula": "Bi2Cu2Al2S3Cl8", "space_group": "P6_3/m", "property": "Bader charges", "method": {"name": "r²SCAN+rVV10, with Bader's analysis of the density", "program": "our DFT code", "known_error": "In our tests on over 100 crystals, our DFT code's and VASP's mean charges of an element differed by 0.01 e in the median, and by about 0.3 e at most, in perchlorates, where our DFT code's match a calculation with all the electrons."}, "notes": ["A Bader charge is not an oxidation state: in a salt it's usually smaller, and in an alloy it also counts how the atoms share the space.", "Our own script averages the atoms' charges, and gives any maximum of the density on a bond between two like atoms of a non-metal or metalloid to those atoms.", "The values leave out spin–orbit coupling.", "The remaining notes are on the crystal's structure and ground state.", "r²SCAN+rVV10 puts Cu's and Ag's filled d levels too high, so such a compound's gap is typically 1 to 2 eV too narrow, and can close.", "With spin–orbit coupling a gap in r²SCAN+rVV10 is usually too narrow, so it needn't be nearer the real one than the gap without."], "caution": "The crystal's structure or ground state is in some doubt; see the notes after the results.", "structure": {"cell": {"a": 6.538, "c": 22.747}, "sites": [["Bi", "4f", "1/3", "2/3", 0.6738], ["Cu", "2a", 0, 0, 0.25], ["Cu", "2c", "1/3", "2/3", 0.25], ["Al", "4f", "1/3", "2/3", 0.0775], ["S", "6h", 0.3532, 0.0203, 0.25], ["Cl", "4f", "1/3", "2/3", 0.515], ["Cl", "12i", 0.0871, 0.7592, 0.1146]], "relaxed_in": "r²SCAN+rVV10", "starting_structure": "a calculated one from the Materials Project"}, "values": {"mean_charges_e": {"Bi": 1.43, "Cu": 0.56, "Al": 2.46, "S": -0.82, "Cl": -0.8}, "mean_basin_volumes_Å3": {"Bi": 23.5, "Cu": 15.6, "Al": 4.5, "S": 23.8, "Cl": 31.0}}, "ground_state": {"method": "r²SCAN+rVV10", "program": "our DFT code", "energy_above_hull_meV_per_atom": 8, "magnetic_order": "none"}, "notes_on_the_results": {"notes": ["The basins leave out 4% of the cell, where the density is under 0.001 electrons per bohr³.", "The remaining notes are on the crystal's structure and ground state.", "The ground state's band edges weren't searched for again with spin–orbit coupling, so its gap with that may be too wide."]}, "run_times": {"this_property": ["Our DFT code, r²SCAN+rVV10 single point with Bader charges (34 atoms, 72 k-points): 38 s on 16 vCPUs (AMD EPYC)."]}}